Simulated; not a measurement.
{"formula": "ScNi6Ga6", "space_group": "Immm", "property": "orbital make-up of the electronic states", "method": {"name": "r²SCAN, with Löwdin's projections of the states", "program": "our DFT code", "known_error": "In our tests on 61 crystals, our DFT code and VASP agreed within 0.05 eV on a centre and 1 point on a share nine times in ten, but another choice of orbitals often changes a share by 10 to 60% of itself, and typically moves a centre by 0.1 eV, or by 0.3 for an early metal's d and 0.7 for a metal's p."}, "notes": ["Our DFT code projects the states on free atoms' orbitals, made orthogonal by Löwdin's method, and our own script averages over energy, so counts and shares are approximate.", "A shell's centre is the mean energy of the middle 80% of its filled states, over all its element's atoms, and its marks are the means around their 10% and 90% points. Its count includes its share of the bonds, so a formally empty shell has one too.", "Energies are from the Fermi level, and states are counted down to −12 eV, or −17 for Sc 3d, Ga 4s and Ga 4p. A shell may have gaps between its marks, so its centre is a mean and needn't be a level. Weight in a distant band can pull a mark far out, and the centre too.", "Densities of states are of both spins, and are converged to about 5%, except beside narrow peaks and in dips. Those at the Fermi level are averaged over about 0.1 eV, so beside a steep edge they take in its tail.", "The rest of the states lies in shells that aren't named, such as most elements' outer s, or in no orbital, as between the atoms. Most metals' empty p shells aren't projected on, so their neighbours' counts and shares take in part of that weight.", "The d shell of Sc is wide enough to take in part of the neighbours' states, so its weight in the filled states and at the Fermi level can be too high."], "caution": "The crystal's structure or ground state is in some doubt; see the notes after the results.", "structure": {"cell": {"a": 4.933, "b": 8.075, "c": 8.512}, "sites": [["Sc", "2a", 0, 0, 0], ["Ni", "4h", 0, 0.2611, 0.5], ["Ni", "8k", 0.25, 0.25, 0.25], ["Ga", "4g", 0, 0.3381, 0], ["Ga", "4i", 0, 0, 0.3418], ["Ga", "4j", 0.5, 0, 0.1794]], "relaxed_in": "r²SCAN", "starting_structure": "a calculated one from the Alexandria database"}, "values": {"filled_shells": {"Sc 3d": {"electrons_per_atom": 1.9, "centre_eV": -2.45, "lower_mark_eV": -6.5, "upper_mark_eV": -0.3}, "Ni 3d": {"electrons_per_atom": 8.8, "centre_eV": -2.18, "lower_mark_eV": -3.8, "upper_mark_eV": -1.0}, "Ga 4s": {"electrons_per_atom": 1.2, "centre_eV": -6.89, "lower_mark_eV": -10.3, "upper_mark_eV": -2.6}, "Ga 4p": {"electrons_per_atom": 2.3, "centre_eV": -4.01, "lower_mark_eV": -8.6, "upper_mark_eV": -0.9}}, "states_at_the_fermi_level_per_eV_per_atom": 0.54, "mean_states_per_eV_per_atom_in_ranges_from_the_fermi_level": {"−1.5 to 0 eV": 1.05, "−0.3 to 0 eV": 0.48, "0 to 0.3 eV": 0.6, "0 to 1.5 eV": 0.42}, "shares_at_the_fermi_level_percent": {"Ni 3d": 54, "Ga 4p": 29, "Sc 3d": 10, "Ga 4s": 3, "the rest": 4}, "states_at_the_fermi_level_per_eV_per_atom_of_its_element": {"Sc 3d": 0.72, "Ni 3d": 0.63, "Ga 4s": 0.039, "Ga 4p": 0.34}}, "ground_state": {"method": "r²SCAN", "program": "our DFT code", "energy_above_hull_meV_per_atom": 6, "magnetic_order": "ferromagnetic", "kind_of_order_is_decided_in_this_method": false}, "notes_on_the_results": {"notes": ["Within 1.5 eV of the Fermi level the density of states, per eV and atom and averaged over about 0.1 eV, is highest (2.48) at −1.30 eV. It stays above half of that from −1.63 to −1.02 eV, which reaches beyond those 1.5 eV. Within 1.5 eV of the Fermi level it is lowest (0.28) at +1.30 eV.", "The remaining notes are on the crystal's structure and ground state.", "The magnetic order is undecided, since the lowest states are too close to rank with confidence. DFT often gives a metal weak moments that the real one lacks, so this one's may not be real."]}, "run_times": {"this_property": ["Our DFT code, r²SCAN single point with density of states (13 atoms, 8×8×8 k-mesh, 15×15×15 k-mesh for the density of states, spin-polarised): 2.2 min on 16 vCPUs (AMD EPYC)."]}}